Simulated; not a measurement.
{"film": "TiSi2", "face": "C54-TiSi₂(131)", "precursor": "Ti(N(CH3)2)4", "co_reactants": ["SiH2Cl2"], "about": "A calculated cycle of thermal atomic layer deposition (ALD), in growth on one face of the film itself, so it says nothing of nucleation on another material. Its values are calculated, and use a measurement only where they say so. The precursor and the process may never have been tried, and volatility wasn't calculated. * marks an adsorbed species, (g) a gas and (s) a solid. Formulas show which atoms are joined, and no multiple bonds.", "caveat": "In rev-vdW-DF2's tests of this slab with Cl, CO and an adatom, a finer k-mesh than the energies' moved an energy of adsorption by up to 0.01 eV (0.8%), a wider cell (where the site was the same) by 0.008 eV (0.5%), and more held layers by 0.01 eV (0.7%), where the percentages are of those energies' mean size. By rev-vdW-DF2's static energies this ending would take up more Si even at the film's Si-poor limit, so a lone fragment here binds to a face that would probably be partly covered. The film is taken to be this form of the crystal, though it may grow in another, or be amorphous.", "series": ["Thermal ALD on C54-TiSi₂(131) with SiH2Cl2, in which the metal's precursor changes", "Thermal ALD on C54-TiSi₂(131) from Ti(N(CH3)2)4, in which the co-reactant changes", "Thermal ALD from Ti(N(CH3)2)4 and SiH2Cl2, in which the film or its face changes"], "conditions": "Ti(N(CH3)2)4 at 10 Pa for 2 s, then SiH2Cl2 at 100 Pa for 10 s, each followed by 5 s in vacuum.", "method": {"slab": "The slab was cut from the crystal at rev-vdW-DF2's lattice (a = 4.805, b = 8.267, c = 8.541 Å), and is 7.5 Å thick, with its lowest 50% of atoms held and Si and Ti outermost. In rev-vdW-DF2 its surface energy is 10% above that of the lowest face that was tried, (111), at chemical potentials midway between those of the film's equilibria with its two neighbouring solids.", "dft": "Plane-wave PAW DFT in our DFT code. Each adsorbed fragment and each step was calculated alone on a slab about 11 to 14 Å wide. Learned potentials proposed poses and paths, and rev-vdW-DF2 gave the structures and the adsorbates' harmonic vibrations. r²SCAN+rVV10, optB88-vdW and RPBE are single points on those. optB88-vdW is close kin to rev-vdW-DF2, so their agreement shows little. RPBE has no dispersion, and can leave a molecule unbound on those structures, which acts as a false barrier to its landing, so its kinetics means little for bulky precursors.", "network": "The steps were listed by rule: the loss of each ligand, the scissions of small fragments, chosen transfers of H and of ligands, and the ways to volatile products. A step outside that list may be faster. A metal complex or silane that any of our cycles doses is taken only in the pose in which it lands, even where a step makes it on the face. Some have a form that is lower by 0.2 to about 2 eV, so such a step can be far too slow. A larger ligand breaks down only by the one or two routes that a rough search with the learned potential PET-MAD found easiest, and takes H in one order. That choice matters: for one Ru precursor, adding other cycles' carbon fragments cut the growth 7 to 600 times, and the precursor's own deposition thousands of times.", "rates": "Harmonic transition-state theory, on the adsorbates' own modes less a saddle's lowest, with those under 50 cm⁻¹ raised to that, and ideal gases with their full entropy. There's no tunnelling, and equivalent paths count once. Diffusion and a molecule's landing in its adsorbed state are assumed to have no barrier. An atom joins or leaves a solid, with no barrier, as a bare adatom. On a flat face a lone one usually lies well above the solid, so the last ligand may leave more easily at a real step or island. A metal atom can also do so with one of the face's O, as at a kink, and in a further run with one halogen. Either can give etching, which may or may not be real. Where DFT's layers of a compound film's own elements, or of Al or Zn, gather into islands, atoms also pass straight between those and the solids, which can speed etching as well as growth, though a step's values are a lone adatom's. Other atoms first have to leave theirs.", "simulation": "Our own mean-field rate equations, with 15 sites a nm² and nothing fitted to measurements, ran from the clean face for up to 100 cycles. Residues can go on building up for thousands, so even a growth that isn't marked as still changing may later fall, or stop. By-products never return, one with a metal, Si or B but no C or H leaves no faster than its vapour pressure in that functional allows (where it isn't also a reactant, and the calculated solids and 100 Pa of O2 can make it up; RPBE's is often many powers of ten above the others', and can give false etching), and the face keeps its structure. In a cycle, residues stay on top and block the face, and a solid that their chemical potentials favour is only noted. The precursor was also run by itself, on the steps that all its cycles on this face share, and once more with its metal's carbides, nitrides, oxides and phosphides free to grow and one atomic layer of the film within reach. Any carbon of its own can also become graphite, with no barrier, in a third such run, and in no other. In those three its own O, and its N except on a nitride, are crowded as its other fragments are. No other solid has a surface of its own, so the model can miss the growth of an oxide that ends a real window. The cycles ended sooner only where they repeated exactly, or were very slow to integrate. Any others are marked as still changing if their deposit varied by over 5% plus 0.005 atoms a nm² in the last 30, unless they swing. A swing's mean can depend on the time steps. The metal and each calculated compound of the film's two elements can grow, with no barrier to nucleation or to mixing, though a bare metal atom reaches a compound only through its pure solid, and one atomic layer of the earlier film can react in each cycle, or in the whole of a reactant's run by itself. Many windows rest on that depth. Si or B that nothing takes up stays adsorbed, so its dose limits itself by assumption. Bare foreign adatoms that are under 1e-20 a site name no solid, unless the face also holds islands of them, or bare carbon chains.", "crowding": "A fragment's binding weakens as in DFT's layers of it, or of one with the same two or more atoms other than H, and steeply beyond the densest, which a small cell can make too sharp for a large ligand. Any other, and NH3, is raised by the layer's spreading pressure times its van der Waals footprint, and if it's volatile by at most its binding. Any attraction in DFT's layers is left out, unless single atoms gather into islands. A gas with a calculated vapour pressure counts as volatile above 1e-4 Pa, a sharp switch that can itself start or stop the growth. Only this cycle's own layers lend their curves, so another cycle on this face may crowd the same fragment differently. A molecule that may lie on top of the layer takes almost no room, so one that evaporates slowly can pile up past a layer. A metal complex's saddle is raised as its reactants are, and any other by the mean of its two sides. There are no hydrogen bonds between unlike species, so NH3 and H2O are hindered too much. In 5678 of our rev-vdW-DF2 calculations of a fragment or a saddle in a layer of another, made after this rule was chosen, the mean rise was 0.52 eV, and 0.80 eV by this rule, whose mean error was 0.50 eV (77% of the rises' mean size). 40% of those layers were of O, CO, Cl or F, and 75% on pure metals. A full layer can jam, since a step's products need their whole size in it, which can give a false lack of growth. Growth can be very sensitive to those sizes: making one residue 7% smaller cut one cycle's a hundredfold, and giving fragments that differ only in H their own sizes, in place of one, moved some onsets by over 200 K, in several functionals alike. The model also assumes that H crowds only H, that bare metal atoms crowd only each other, that a co-reactant's own O, N, halogen, Si, B, Al or Zn species crowd only each other (but for O beside a halide or oxide precursor), and that all the rest crowd each other. In DFT's layers those groups do crowd each other. The assumption stands in for a real layer's defects and for reactions on top of it, so the groups' amounts can add up to more than a real face holds. One further run has a single group. Where a layer was calculated in two cells, and its lone fragment binds more strongly in the wider one than in the narrower, that gain is left out, as is any smaller repulsion."}, "checks_against_measurements": ["This model missed our pass mark against published processes (70% of each outcome right, and temperatures within 50 K, better than guessing their median and 75% in order). So did an earlier version, whose cases guided its changes. It ran at its own doses, on flat faces, and is fitted to no case, but wasn't built blind to any. Growth counted, self-limited or not, at any temperature that the paper tried, unless one foreign solid stayed favoured. The figures are rev-vdW-DF2's. Its new cases are too few for a pass. Of 6 processes that grew the metal, it grew it in 3, but all of those are just old cases with one more dose. In 6 that grew an oxide or a nitride, it grew no metal, but nothing else either. For 7 precursors, its temperatures of decomposition were a mean 219 K from the published ones (42% of the absolute temperature; +162 K with its sign), or 120 K (23%; +40 K) if their carbon can become graphite, against 85 K for guessing their median. Many of the published ones are only upper bounds, and one is disputed. On the old cases, which are no test of the changes, it grew the metal in 19 of the 24 that did (RPBE in 4, and rev-vdW-DF2 in 2 if every adsorbate crowds every other), and wrongly in 3 of the 11 that didn't. It was off by 78 K (16%; +58 K) in 18 lowest reported temperatures of growth, against 47 K for guessing, and by 267 K (50%; +255 K) in 8 of decomposition, or 126 K (24%; +37 K) with graphite, against 86 K. Temperatures outside 50 to 650 °C count as those ends, and without graphite 9 of the 15 precursors didn't decompose below 650 °C. Most of the processes that grew the metal burn the ligands of Ru, Rh or Ir, and none confirms the model's growth from a chloride, or of a silicide or an aluminide.", "The model also missed our pass mark on published processes for Co, Cu, Ni, Pt, W and four nitrides, with no silicide or aluminide among them. They were listed beforehand, but the model was then changed after runs on closely related cycles, and a few weren't calculated. In rev-vdW-DF2 it grew the metal in 13 of 15 that did (7 if every adsorbate crowds every other, and 4 in RPBE), though two of those were only a Cu precursor's own decomposition. The count stayed at 13 until more of nitrogen's steps were added, which made it 14, but that came after these results had been seen, so the gain is no test. It grew the metal in just 2 of 12 more that had been set aside as poorer tests. It grew a conducting nitride in 2 of 10 that did, and only from 450 °C. Of 28 that gave an oxide, another nitride or nothing, it wrongly grew the conductor in 11 (4 with that crowding), and nothing in 14. With O₂ or O₃ as the only co-reactant, all 12 processes of Co, Cu, Ni and W really gave oxides, but it gave the metal in 7. It was off by a mean 122 K (23% of the absolute temperature; +89 K with its sign) in 11 lowest reported temperatures of growth, most of all on the nitrides, against 79 K for guessing their median. In 11 temperatures of decomposition, many only bounds and none on Cu or Ni, it was off by 264 K (51%; +264 K), or 135 K (26%; +84 K) with graphite, against 66 K. Those figures count as 650 °C the 2 that didn't grow below that, and the 7 that didn't decompose (1 with graphite).", "Against the tabulated enthalpies of 26 whole reactions of 12 precursors (halides, carbonyls and RuO₄), for each molecule of precursor, the mean absolute error was 1.57 eV (47% of the mean size) in rev-vdW-DF2, 1.59 (47%) in r²SCAN+rVV10, 1.94 (57%) in optB88-vdW and 1.76 (52%) in RPBE. Every one was too far uphill in every method, so the methods' spread doesn't show this error. VASP repeated three of them in all but RPBE, and was a further 0.05 to 0.36 eV uphill (2% to 13% of the error). In rev-vdW-DF2, 93 differences between them of over 0.3 eV (5.1 on average) were 15% off, and 95% had the right sign. So rev-vdW-DF2 missed our pass mark (0.5 eV and 15%). For 3 that burn two precursors' ligands, the mean absolute error was 5.53 eV (8.9% of the mean size) in rev-vdW-DF2, 4.46 (7.1%) in r²SCAN+rVV10, 5.67 (9.1%) in optB88-vdW and 4.88 (7.8%) in RPBE. So rev-vdW-DF2 missed our pass mark (the same).", "Against 15 barriers of small molecules on Ru, Rh, Ir and NiAl, derived from measurements (three are those of functionals that match molecular beams, one of them RPBE), the mean absolute error was 0.41 eV (46% of the mean size) in rev-vdW-DF2, 0.50 (55%) in r²SCAN+rVV10, 0.35 (39%) in optB88-vdW and 0.16 (18%) in RPBE. On average rev-vdW-DF2 put the 7 from the gas 0.56 eV (77%) too low, the 5 splittings on the surface 0.29 eV (31%) too low and the 3 recombinations 0.28 eV (22%) too high. In rev-vdW-DF2, 29 differences between them of over 0.2 eV (0.87 on average) were 58% off, and 86% had the right sign. So rev-vdW-DF2 missed our pass mark (0.2 eV and 25%, with differences under 50% off and 85% right in sign). RPBE met it. Trends between faces are barely tested. No measured case had a halogen, a precursor or a large ligand, or was on Mo or a silicide.", "Against 9 binding energies of H, O and small molecules on Ru, Rh and Ir, derived from measurements, the mean absolute error was 0.33 eV (29% of the mean size) in rev-vdW-DF2, 0.49 (43%) in r²SCAN+rVV10, 0.33 (29%) in optB88-vdW and 0.29 (25%) in RPBE. In rev-vdW-DF2, all of them were too strong. RPBE's error is mostly that of NH₃ and two alkanes, which it binds too weakly or not at all. In rev-vdW-DF2, 7 differences between them of over 0.2 eV (0.61 on average) were 25% off, and 100% had the right sign. So rev-vdW-DF2 missed our pass mark (0.2 eV and 25%, with differences under 50% off and 85% right in sign). Trends between faces are barely tested. No measured case had a halogen, a precursor or a large ligand, or was on Mo or a compound."], "this_network": {"fragments": 78, "steps": {"with a saddle": 112, "with no saddle on their lowest proposed path": 3, "with an estimated top": 3, "dropped, since a fragment of theirs falls apart by itself": 3, "left out for want of a value": 1}, "layers": 18, "left_out": ["SiCl* + H* → HCl* + Si*"]}, "how_steps_are_given": "Each functional's list is the reaction energy and the barrier (electronic, in eV), and log10 of the rate constant per second at 200, 300 and 400 °C. All are for the bare face, and count from reactants that lie apart, so crowding changes them. A rate is the constant times each reactant's coverage, and a landing's is for one site at its dose's pressure. The bonds and the prefactor are rev-vdW-DF2's, and the prefactor goes with the electronic barrier at 300 °C. The lists of fastest steps rank only scissions, chosen transfers and desorption, and not additions or most other reverse steps, which may be faster.", "cycle": {"simulation": "rev-vdW-DF2's at 400 °C", "outcome": "no growth of TiSi2, with solid SiC favoured", "route": "A closed route for one unit of film, which doesn't run at any useful rate. It's pieced together from the commonest steps in any of that simulation's cycles, with a preference for taking up a co-reactant and for ordinary by-products.", "net": {"reaction": "Ti(N(CH3)2)4(g) + 2 SiH2Cl2(g) → TiSi2(s) + 2 HN(CH3)2(g) + 2 CH3NCH2(g) + 4 HCl(g)", "electronic energy, and free energy at 200, 300 and 400 °C with each gas at 1 bar, in eV": {"rev-vdW-DF2": [5.29, 1.86, 1.2, 0.53], "r²SCAN+rVV10": [5.82, 2.39, 1.72, 1.06], "optB88-vdW": [6.0, 2.57, 1.9, 1.23], "RPBE": [4.57, 1.15, 0.48, -0.19]}, "agreement": "The functionals agree on the sign at 300 °C, where they differ by up to 1.42 eV, or 107% of its mean size.", "by_other_methods": {"about": "Enthalpy at 298 K, partly from measurement. The gases and the solid's free atoms are in each method, in Gaussians, with rev-vdW-DF2's vibrations. The atoms condense by their elements' measured enthalpies of sublimation (CRC Handbook, 2000), and a compound forms from its elements in rev-vdW-DF2. It has no spin–orbit coupling, whose lowering of a heavy atom would put deposition further downhill. No rate or simulation uses it. Against the tabulated enthalpies of 12 reductions of gaseous halides and oxides by H₂, the mean absolute error was 0.46 eV (20% of the mean size) in ωB97M-V, 0.55 (23%) in ωB97M(2) and 0.35 (15%) in CCSD(T). So ωB97M-V missed our pass mark (0.5 eV and 15%). On the 26 reactions by which the slabs' methods were checked, the mean absolute error was 0.72 eV (21% of the mean size) in ωB97M-V, 0.85 (25%) in ωB97M(2) and 0.32 (9.4%) in CCSD(T). On the 3 that burn ligands, the mean absolute error was 1.68 eV (2.7% of the mean size) in ωB97M-V, 1.68 (2.7%) in ωB97M(2) and 0.32 (2.1%) in CCSD(T) (on the 1 that gave a value). No scored case had Rh or Ir.", "enthalpy_at_25_°C_eV": {"CCSD(T)": 4.82, "ωB97M-V": 4.39, "ωB97M(2)": 4.7}}}, "doses": [{"dose": "Ti(N(CH3)2)4", "sum": "Ti(N(CH3)2)4(g) + 2 Si* → TiSi2(s) + 2 HN(CH3)2(g) + 2 CH3NCH2(g)", "steps": [{"step": "Ti(N(CH3)2)4(g) → Ti(N(CH3)2)4*", "rev-vdW-DF2": [-2.84, 0.0, 3.7, 3.7, 3.7], "r²SCAN+rVV10": [-3.1, 0.0, 3.7, 3.7, 3.7], "optB88-vdW": [-2.9, 0.0, 3.7, 3.7, 3.7], "RPBE": [0.13, 0.13, -10.2, -9.7, -9.3]}, {"step": "Ti(N(CH3)2)4* → Ti(N(CH3)2)3* + N(CH3)2*", "note": "Its lowest proposed path had no saddle. Any further barrier is the height of a pose on that path over the lowest one.", "rev-vdW-DF2": [-1.56, 0.12, 12.7, 12.9, 13.1], "r²SCAN+rVV10": [-1.53, 0.2, 11.9, 12.3, 12.6], "optB88-vdW": [-1.58, 0.03, 13.0, 13.1, 13.1], "RPBE": [-2.05, 0.0, 13.0, 13.1, 13.1], "log10_prefactor": 14.0}, {"step": "Ti(N(CH3)2)3* → Ti(N(CH3)2)2* + N(CH3)2*", "rev-vdW-DF2": [-0.16, 1.09, 0.9, 3.0, 4.4], "r²SCAN+rVV10": [-0.09, 1.2, -0.2, 2.0, 3.6], "optB88-vdW": [-0.15, 1.05, 1.4, 3.4, 4.7], "RPBE": [-0.3, 1.05, 1.3, 3.3, 4.7], "bonds_at_the_saddle": "Ti–N 2.89 Å", "log10_prefactor": 12.5}, {"step": "Ti(N(CH3)2)2* → Ti(CH3NCH2)(N(CH3)2)* + H*", "rev-vdW-DF2": [0.17, 0.48, 8.2, 8.8, 9.3], "r²SCAN+rVV10": [0.2, 0.53, 7.6, 8.3, 8.9], "optB88-vdW": [0.17, 0.55, 7.4, 8.2, 8.8], "RPBE": [0.21, 0.66, 6.2, 7.2, 7.9], "bonds_at_the_saddle": "C–H 1.77 Å", "log10_prefactor": 13.0}, {"step": "Ti(CH3NCH2)(N(CH3)2)* → Ti(N(CH3)2)* + CH3NCH2*", "rev-vdW-DF2": [0.89, 1.59, -4.1, -1.2, 0.8], "r²SCAN+rVV10": [0.96, 1.82, -6.5, -3.2, -0.9], "optB88-vdW": [0.96, 1.65, -4.8, -1.8, 0.3], "RPBE": [1.04, 1.82, -6.5, -3.2, -0.9], "bonds_at_the_saddle": "Ti–N 2.77 Å", "log10_prefactor": 12.8}, {"step": "Ti(N(CH3)2)* → Ti(CH3NCH2)* + H*", "rev-vdW-DF2": [0.27, 0.58, 7.7, 8.6, 9.2], "r²SCAN+rVV10": [0.29, 0.6, 7.5, 8.4, 9.0], "optB88-vdW": [0.28, 0.64, 7.1, 8.0, 8.7], "RPBE": [0.26, 0.63, 7.2, 8.1, 8.8], "bonds_at_the_saddle": "C–H 1.53 Å", "log10_prefactor": 13.7}, {"step": "Ti(CH3NCH2)* → Ti* + CH3NCH2*", "note": "Its lowest proposed path had no saddle. Any further barrier is the height of a pose on that path over the lowest one.", "rev-vdW-DF2": [0.35, 0.7, 5.8, 7.1, 8.1], "r²SCAN+rVV10": [0.35, 0.72, 5.6, 7.0, 8.0], "optB88-vdW": [0.38, 0.69, 5.8, 7.2, 8.2], "RPBE": [0.56, 0.78, 5.0, 6.5, 7.5], "log10_prefactor": 13.3}, {"step": "N(CH3)2* + H* → HN(CH3)2*", "times": "2", "rev-vdW-DF2": [-0.23, 0.68, 5.4, 6.7, 7.6], "r²SCAN+rVV10": [-0.36, 0.65, 5.7, 6.9, 7.8], "optB88-vdW": [-0.22, 0.72, 5.0, 6.3, 7.3], "RPBE": [-0.32, 0.67, 5.5, 6.7, 7.6], "bonds_at_the_saddle": "N–H 1.51 Å", "log10_prefactor": 12.6}, {"step": "HN(CH3)2* → HN(CH3)2(g)", "times": "2", "rev-vdW-DF2": [1.69, 1.69, -0.4, 2.5, 4.5], "r²SCAN+rVV10": [1.8, 1.8, -1.6, 1.5, 3.7], "optB88-vdW": [1.75, 1.75, -1.0, 2.0, 4.1], "RPBE": [0.93, 0.93, 7.6, 9.1, 10.2], "log10_prefactor": 17.3}, {"step": "CH3NCH2* → CH3NCH2(g)", "times": "2", "rev-vdW-DF2": [2.22, 2.22, -4.5, -0.5, 2.2], "r²SCAN+rVV10": [2.39, 2.39, -6.3, -2.0, 0.9], "optB88-vdW": [2.22, 2.22, -4.5, -0.5, 2.2], "RPBE": [1.25, 1.25, 5.9, 8.0, 9.5], "log10_prefactor": 19.0}, {"step": "Ti* → Ti(s)", "reaction_energy_eV": {"rev-vdW-DF2": -0.28, "r²SCAN+rVV10": -0.21, "optB88-vdW": -0.27, "RPBE": -0.27}}, {"step": "1/2 Ti(s) + Si* → 1/2 TiSi2(s)", "times": "2", "reaction_energy_eV": {"rev-vdW-DF2": -0.21, "r²SCAN+rVV10": -0.22, "optB88-vdW": -0.13, "RPBE": -0.18}}]}, {"dose": "SiH2Cl2", "sum": "2 SiH2Cl2(g) → 4 HCl(g) + 2 Si*", "steps": [{"step": "SiH2Cl2(g) → SiH2Cl2*", "times": "2", "rev-vdW-DF2": [-1.65, 0.0, 4.9, 4.9, 4.8], "r²SCAN+rVV10": [-1.66, 0.0, 4.9, 4.9, 4.8], "optB88-vdW": [-1.58, 0.0, 4.9, 4.9, 4.8], "RPBE": [-0.65, 0.0, 4.9, 4.9, 4.8]}, {"step": "SiH2Cl2* → SiHCl2* + H*", "times": "2", "rev-vdW-DF2": [-0.55, 0.0, 12.5, 12.4, 12.4], "r²SCAN+rVV10": [-0.48, 0.0, 12.5, 12.5, 12.5], "optB88-vdW": [-0.56, 0.0, 12.4, 12.4, 12.4], "RPBE": [-0.4, 0.0, 12.5, 12.5, 12.4], "bonds_at_the_saddle": "Si–H 1.81 Å", "log10_prefactor": 12.4}, {"step": "SiHCl2* → SiHCl* + Cl*", "times": "2", "note": "Its lowest proposed path had no saddle. Any further barrier is the height of a pose on that path over the lowest one.", "rev-vdW-DF2": [-0.87, 0.0, 12.9, 12.7, 12.6], "r²SCAN+rVV10": [-1.06, 0.0, 13.0, 13.1, 13.1], "optB88-vdW": [-0.85, 0.0, 12.4, 12.4, 12.3], "RPBE": [-0.94, 0.0, 13.0, 13.1, 13.1], "log10_prefactor": 12.7}, {"step": "SiHCl* → SiCl* + H*", "times": "2", "note": "In DFT further bonds parted beyond its top.", "rev-vdW-DF2": [0.33, 0.37, 9.5, 10.2, 10.6], "r²SCAN+rVV10": [0.37, 0.49, 8.3, 9.2, 9.8], "optB88-vdW": [0.33, 0.38, 9.4, 10.1, 10.5], "RPBE": [0.2, 0.4, 9.2, 9.9, 10.4], "bonds_at_the_saddle": "Si–H 2.22 Å", "log10_prefactor": 13.4}, {"step": "SiCl* → Cl* + Si*", "times": "2", "rev-vdW-DF2": [-1.02, 0.01, 12.1, 12.1, 12.1], "r²SCAN+rVV10": [-0.97, 0.02, 12.0, 12.0, 12.0], "optB88-vdW": [-1.07, 0.01, 12.1, 12.1, 12.1], "RPBE": [-0.91, 0.02, 12.0, 12.0, 12.1], "bonds_at_the_saddle": "Si–Cl 2.11 Å", "log10_prefactor": 12.2}, {"step": "Cl* + H* → HCl(g)", "times": "4", "note": "No minimum was found for HCl*, whose pieces stand for it.", "rev-vdW-DF2": [2.25, 2.25, -8.7, -4.5, -1.7], "r²SCAN+rVV10": [2.33, 2.33, -9.5, -5.2, -2.3], "optB88-vdW": [2.33, 2.33, -9.5, -5.2, -2.2], "RPBE": [1.76, 1.76, -3.4, -0.2, 2.0], "log10_prefactor": 15.3}]}]}, "competing_reactions": {"fastest_steps_of_each_reactant_and_ligand": {"Ti(N(CH3)2)4*": [{"step": "Ti(N(CH3)2)4* → Ti(N(CH3)2)3* + N(CH3)2*", "values": "as above"}, {"step": "Ti(N(CH3)2)4* + H* → Ti(N(CH3)2)3* + HN(CH3)2*", "note": "Its top isn't a converged saddle, but is held where a learned potential's was.", "rev-vdW-DF2": [-1.8, 0.84, 6.1, 7.7, 8.8], "r²SCAN+rVV10": [-1.89, 0.93, 5.2, 6.9, 8.1], "optB88-vdW": [-1.79, 0.81, 6.5, 8.0, 9.0], "RPBE": [-2.37, 0.42, 10.7, 11.4, 12.0], "log10_prefactor": 15.1}, {"step": "Ti(N(CH3)2)4* → Ti(CH3NCH2)(N(CH3)2)3* + H*", "rev-vdW-DF2": [-0.34, 0.91, 5.1, 6.5, 7.5], "r²SCAN+rVV10": [-0.29, 1.0, 4.1, 5.7, 6.8], "optB88-vdW": [-0.29, 0.99, 4.2, 5.8, 6.9], "RPBE": [-0.21, 1.08, 3.4, 5.1, 6.3], "bonds_at_the_saddle": "C–H 1.65 Å", "log10_prefactor": 14.5}, {"step": "Ti(N(CH3)2)4* → Ti(N(CH3)2)4(g)", "rev-vdW-DF2": [2.84, 2.84, -4.7, 0.3, 3.8], "r²SCAN+rVV10": [3.1, 3.1, -7.5, -2.0, 1.9], "optB88-vdW": [2.9, 2.9, -5.3, -0.2, 3.4], "RPBE": [-0.13, 0.0, 13.0, 13.1, 13.1], "log10_prefactor": 25.3}], "SiH2Cl2*": [{"step": "SiH2Cl2* → SiHCl2* + H*", "values": "as above"}, {"step": "SiH2Cl2* → SiH2Cl* + Cl*", "rev-vdW-DF2": [-1.15, 0.36, 8.8, 9.5, 10.0], "r²SCAN+rVV10": [-1.28, 0.44, 7.9, 8.8, 9.4], "optB88-vdW": [-1.16, 0.31, 9.3, 9.9, 10.3], "RPBE": [-1.25, 0.31, 9.3, 9.9, 10.3], "bonds_at_the_saddle": "Si–Cl 3.73 Å", "log10_prefactor": 12.6}, {"step": "SiH2Cl2* → SiH2Cl2(g)", "rev-vdW-DF2": [1.65, 1.65, -0.8, 2.1, 4.2], "r²SCAN+rVV10": [1.66, 1.66, -1.0, 2.0, 4.1], "optB88-vdW": [1.58, 1.58, -0.2, 2.7, 4.7], "RPBE": [0.65, 0.65, 9.7, 10.9, 11.6], "log10_prefactor": 16.6}], "N(CH3)2*": [{"step": "N(CH3)2* → CH3NCH2* + H*", "rev-vdW-DF2": [-0.03, 1.08, 1.3, 3.1, 4.3], "r²SCAN+rVV10": [-0.08, 1.05, 1.7, 3.4, 4.6], "optB88-vdW": [0.04, 1.2, 0.1, 2.1, 3.4], "RPBE": [0.3, 1.47, -2.8, -0.4, 1.4], "bonds_at_the_saddle": "C–H 1.64 Å", "log10_prefactor": 12.6}]}, "the_precursor_alone": {"about": "One dose and purge of the precursor on the clean face at 400 °C, in rev-vdW-DF2's simulation.", "gases_given_off_less_taken_up_per_nm2": {"H2(g)": 30, "HCN(g)": 11, "Ti(N(CH3)2)4(g)": -3.2, "HN(CH3)2(g)": 0.52, "CH3NCH2(g)": 0.22}, "left_on_each_nm2": {"C2*": 6.3, "Si*": 2.5, "N*": 0.75, "SiN(CH3)2*": 0.23}, "one_of_its_routes": "2/3 TiSi2(s) + Ti(N(CH3)2)4(g) → 1/3 Ti5Si4(s) + 4 HCN(g) + 10 H2(g) + 2 C2*", "steps": [{"step": "Ti(N(CH3)2)4(g) → Ti(N(CH3)2)4*", "values": "as above"}, {"step": "Ti(N(CH3)2)4* → Ti(N(CH3)2)3* + N(CH3)2*", "values": "as above"}, {"step": "Ti(N(CH3)2)3* → Ti(N(CH3)2)2* + N(CH3)2*", "values": "as above"}, {"step": "Ti(N(CH3)2)2* → Ti(CH3NCH2)(N(CH3)2)* + H*", "values": "as above"}, {"step": "Ti(CH3NCH2)(N(CH3)2)* → Ti(N(CH3)2)* + CH3NCH2*", "values": "as above"}, {"step": "Ti(N(CH3)2)* → Ti(CH3NCH2)* + H*", "values": "as above"}, {"step": "Ti(CH3NCH2)* → Ti* + CH3NCH2*", "values": "as above"}, {"step": "N(CH3)2* → CH3NCH2* + H*", "times": "2", "values": "as above"}, {"step": "CH3NCH2* → CH3NCH* + H*", "times": "4", "rev-vdW-DF2": [0.11, 0.6, 8.6, 9.5, 10.1], "r²SCAN+rVV10": [0.14, 0.67, 7.8, 8.9, 9.6], "optB88-vdW": [0.14, 0.66, 8.0, 9.0, 9.7], "RPBE": [0.22, 0.7, 7.5, 8.5, 9.3], "bonds_at_the_saddle": "C–H 1.68 Å", "log10_prefactor": 14.7}, {"step": "CH3NCH* → CH3NC* + H*", "times": "4", "rev-vdW-DF2": [0.45, 0.75, 7.5, 8.7, 9.5], "r²SCAN+rVV10": [0.56, 0.85, 6.4, 7.8, 8.7], "optB88-vdW": [0.44, 0.8, 7.0, 8.3, 9.2], "RPBE": [0.41, 0.71, 7.9, 9.0, 9.8], "bonds_at_the_saddle": "C–H 1.67 Å", "log10_prefactor": 15.3}, {"step": "CH3NC* → CH2NC* + H*", "times": "4", "rev-vdW-DF2": [0.5, 0.84, 4.7, 6.0, 6.9], "r²SCAN+rVV10": [0.54, 0.87, 4.4, 5.7, 6.7], "optB88-vdW": [0.49, 0.9, 4.1, 5.5, 6.5], "RPBE": [0.56, 1.02, 2.7, 4.4, 5.5], "bonds_at_the_saddle": "C–H 1.74 Å", "log10_prefactor": 13.4}, {"step": "CH2NC* → CN* + CH2*", "times": "4", "rev-vdW-DF2": [-0.79, 0.99, 2.7, 4.4, 5.7], "r²SCAN+rVV10": [-0.95, 1.01, 2.5, 4.3, 5.5], "optB88-vdW": [-0.74, 1.0, 2.6, 4.3, 5.6], "RPBE": [-0.48, 1.2, 0.5, 2.6, 4.1], "bonds_at_the_saddle": "N–C 2.00 Å", "log10_prefactor": 13.1}, {"step": "CH2* → CH* + H*", "times": "4", "rev-vdW-DF2": [0.16, 0.8, 5.6, 7.0, 7.9], "r²SCAN+rVV10": [0.13, 0.88, 4.8, 6.2, 7.3], "optB88-vdW": [0.1, 0.83, 5.3, 6.7, 7.6], "RPBE": [0.25, 0.82, 5.4, 6.7, 7.7], "bonds_at_the_saddle": "C–H 1.66 Å", "log10_prefactor": 13.9}, {"step": "CH* → C* + H*", "times": "4", "rev-vdW-DF2": [0.74, 1.53, -1.9, 0.7, 2.6], "r²SCAN+rVV10": [0.84, 1.72, -4.0, -1.0, 1.1], "optB88-vdW": [0.7, 1.61, -2.8, 0.0, 2.0], "RPBE": [0.85, 1.56, -2.3, 0.4, 2.3], "bonds_at_the_saddle": "C–H 1.71 Å", "log10_prefactor": 14.2}, {"step": "CN* + H* → HCN*", "times": "4", "rev-vdW-DF2": [-0.13, 0.58, 7.3, 8.4, 9.2], "r²SCAN+rVV10": [-0.14, 0.62, 6.9, 8.1, 8.9], "optB88-vdW": [-0.24, 0.59, 7.3, 8.4, 9.2], "RPBE": [-0.23, 0.44, 8.8, 9.6, 10.2], "bonds_at_the_saddle": "C–H 1.54 Å", "log10_prefactor": 13.5}, {"step": "HCN* → HCN(g)", "times": "4", "rev-vdW-DF2": [2.09, 2.09, -4.6, -0.8, 1.8], "r²SCAN+rVV10": [2.2, 2.2, -5.7, -1.8, 1.0], "optB88-vdW": [2.12, 2.12, -4.9, -1.0, 1.6], "RPBE": [1.32, 1.32, 3.7, 6.0, 7.6], "log10_prefactor": 17.6}, {"step": "2 C* → C2*", "times": "2", "rev-vdW-DF2": [-0.7, 0.98, 2.5, 4.3, 5.5], "r²SCAN+rVV10": [-0.61, 1.2, 0.1, 2.3, 3.9], "optB88-vdW": [-0.44, 1.04, 1.8, 3.7, 5.0], "RPBE": [-0.84, 0.9, 3.3, 5.0, 6.1], "bonds_at_the_saddle": "C–C 2.20 Å", "log10_prefactor": 12.9}, {"step": "2 H* → H2*", "times": "10", "rev-vdW-DF2": [0.09, 0.53, 7.7, 8.7, 9.4], "r²SCAN+rVV10": [0.08, 0.51, 8.0, 8.9, 9.5], "optB88-vdW": [0.07, 0.58, 7.2, 8.2, 9.0], "RPBE": [0.02, 0.5, 8.0, 8.9, 9.6], "bonds_at_the_saddle": "H–H 1.12 Å", "log10_prefactor": 13.3}, {"step": "H2* → H2(g)", "times": "10", "rev-vdW-DF2": [0.39, 0.39, 10.4, 10.9, 11.3], "r²SCAN+rVV10": [0.43, 0.43, 9.9, 10.5, 11.0], "optB88-vdW": [0.38, 0.38, 10.4, 11.0, 11.3], "RPBE": [0.17, 0.17, 12.7, 12.8, 12.9], "log10_prefactor": 14.3}, {"step": "Ti* → Ti(s)", "values": "as above"}, {"step": "5/6 TiSi2(s) → 1/6 Ti5Si4(s) + Si*", "times": "2", "reaction_energy_eV": {"rev-vdW-DF2": -0.44, "r²SCAN+rVV10": -0.5, "optB88-vdW": -0.53, "RPBE": -0.46}}, {"step": "1/2 Ti(s) + Si* → 1/2 TiSi2(s)", "times": "2", "values": "as above"}]}, "by_thermodynamics": {"about": "Each reactant's most favourable overall reaction by itself or with the film, whatever its rate, among the calculated solids and this network's gases, by rev-vdW-DF2's free energy at 300 °C.", "Ti(N(CH3)2)4": {"reaction": "11/3 TiSi2(s) + Ti(N(CH3)2)4(g) → 22/3 SiC(s) + 2/3 TiC(s) + 4 TiN(s) + 12 H2(g)", "electronic energy, and free energy at 200, 300 and 400 °C with each gas at 1 bar, in eV": {"rev-vdW-DF2": [-8.92, -16.74, -17.83, -18.94], "r²SCAN+rVV10": [-9.59, -17.41, -18.49, -19.6], "optB88-vdW": [-10.24, -18.06, -19.14, -20.25], "RPBE": [-4.33, -12.15, -13.23, -14.34]}, "agreement": "The functionals agree on the sign at 300 °C, where they differ by up to 5.91 eV, or 34% of its mean size."}, "SiH2Cl2": {"reaction": "1/2 TiSi2(s) + SiH2Cl2(g) → 2 Si(s) + 1/2 TiCl4(g) + H2(g)", "electronic energy, and free energy at 200, 300 and 400 °C with each gas at 1 bar, in eV": {"rev-vdW-DF2": [-0.24, -0.46, -0.5, -0.54], "r²SCAN+rVV10": [-0.2, -0.42, -0.46, -0.5], "optB88-vdW": [-0.43, -0.65, -0.69, -0.73], "RPBE": [-0.13, -0.35, -0.39, -0.43]}, "agreement": "The functionals agree on the sign at 300 °C, where they differ by up to 0.30 eV, or 59% of its mean size."}}, "decomposition_in_the_gas": {"method": "Single points in Gaussian bases in our DFT code, on PBE0-D3(BJ) structures, for the single steps that a search with the learned potential OrbMol-v2 found likeliest. Saddles have transition-state theory's rates, and bonds that break without one a ceiling, from rejoining at every collision. The rates are for 10 Pa of the vapour in 100 Pa of N2, and are forward ones alone, so less is lost where the products rejoin. Surfaces, chains and routes of several steps aren't counted, and can be far faster. Against 5 measured rates of silanes' and aluminium alkyls' eliminations at high pressure, the rates were off by a mean factor of 18.1 in ωB97M-V, 19.8 in PBE0-D3(BJ) and 86.0 in r²SCAN-D4. As free-energy barriers, in ωB97M-V, 8 differences between them of over 0.2 eV (0.68 on average) were 29% off, and 100% had the right sign. So ωB97M-V missed our pass mark (tenfold, with differences under 50% off and 85% right in sign). No transition metal's rate was checked, nor the slowing at low pressure. These rates aren't in the simulation.", "Ti(N(CH3)2)4": {"fastest_at_400_°C": "Ti(N(CH3)2)4 → Ti(CH3NCH2)(N(CH3)2)2 + HN(CH3)2", "log10 of the calculated channels' forward rate per second at 200, 300 and 400 °C": {"ωB97M-V": [-4.0, -1.0, 1.2], "PBE0-D3(BJ)": [-3.4, 0.4, 2.3], "r²SCAN-D4": [-4.3, -0.2, 2.1], "ωB97M(2)": [-3.9, -0.7, 1.4], "CCSD(T)": [-4.5, -0.7, 1.4]}}, "SiH2Cl2": {"fastest_at_400_°C": "SiH2Cl2 → SiHCl + HCl", "log10 of the calculated channels' forward rate per second at 200, 300 and 400 °C": {"ωB97M-V": [-18.9, -13.3, -9.4], "PBE0-D3(BJ)": [-17.4, -12.1, -8.4], "r²SCAN-D4": [-18.2, -12.7, -8.9], "ωB97M(2)": [-19.7, -14.0, -10.0], "CCSD(T)": [-19.3, -13.6, -9.7]}}}}, "simulated_growth": {"about": "Simulated every 25 °C. Growth is the metal's atoms a nm² in the last cycle, and counts from 0.15. It's unlimited, as in chemical vapour deposition, if it's over 30 or if a dose of the precursor by itself still deposits over a quarter as much after 200 to 1,900 s of it, on the shared steps, which lack any traps or routes that this cycle's add. That deposit may then still be changing, by tenfold or more. What one reactant deposits otherwise is named at about that share, and etching is a net loss of the metal. Such rates assume an endless supply of gas. Self-limited growth needn't be saturated, since the cycle may clear the residues that stop a reactant by itself. A window is where growth is self-limited, the metal's share of the deposit is within 9 at.% of the film's, the precursor doesn't go on depositing with its residues, and no foreign solid is named. One is named only if it's favoured at the end of every dose (in unlimited growth, of the precursor's), among the elements and the incomplete set of compounds, nearly all binary, that were calculated. The face also has to hold over one atom a nm² of each of its foreign elements, even if only in whole ligands, so a solid may be favoured within a window too. Of several, the one that gains most for each of its atoms is named, though another may be more stable. All four functionals put every checked deposition from a halide, a carbonyl or RuO4 too far uphill, by about half of its enthalpy's mean size, so a lack of growth, or etching, may be false even where they agree.", "doubt": "The precursor's carbon has no sink in the model's main runs, so any that stays shuts the face, and limits the growth by assumption. A lack of deposition by the precursor alone, or a window's upper end, is therefore no sign that it's stable. In the other limit, if its carbon can also become graphite with no barrier, which may be too easy, the precursor alone first goes on depositing at 375 °C in rev-vdW-DF2. Only bare C atoms and chains become graphite, so any other fragments can jam the face, and delay that by over 100 K. Near or below the simulated amounts of Si*, DFT's layers rebuild the face or react, so their saturation is unsure, and a real face may go on reacting.", "rev-vdW-DF2": {"outcomes": {"50 to 650 °C": "no growth of TiSi2, with solid SiC favoured"}, "°C": [100, 150, 200, 250, 300, 350, 400], "Ti in a cycle": [0, 0, 0, 0.0078, 0, 0, 0], "Si in a cycle": [0, 0, 0, 0.015, 0, 0, 0], "Ti from the precursor alone, with no sink for its carbon": [0, 0, 0, 0.025, 0, 0, 0], "Ti from the precursor alone, if its residues can form solids, and its carbon graphite, with no barrier": [0, 0, 0, 0.028, 0.0065, 0.0081, 30], "still_changing_in_the_last_cycle": "250 °C", "C left in broken ligands by its first dose": [3.7, 11, 11, 11, 11, 13, 13], "at_400_°C_where_the_cycles_give_no_growth": {"left_on_each_nm2": {"Si*": 15, "C2*": 6.7, "N*": 0.93}, "most_limiting_step": "None was found within a few cycles, but making CH3NCH2* → CH3NCH2(g) ten times faster both ways helps later. Over the last 20 of 200 more cycles the mean growth is 0.00063 with that haste, and 0.00034 without. No other step was followed so long."}}, "r²SCAN+rVV10": {"outcomes": {"50 to 650 °C": "no growth of TiSi2, with solid SiC favoured"}, "°C": [100, 150, 200, 250, 300, 350, 400], "Ti in a cycle": [0, 0, 0, 0, 0.014, 0, 0], "Si in a cycle": [0, 0, 0, 0, 0.027, 0, 0], "Ti from the precursor alone, with no sink for its carbon": [0, 0, 0, 0, 0.0078, 0.0085, 0], "Ti from the precursor alone, if its residues can form solids, and its carbon graphite, with no barrier": [0, 0, 0, 0, 0.0089, 0.013, 0], "still_changing_in_the_last_cycle": "300 to 325 °C", "C left in broken ligands by its first dose": [3.4, 4.2, 11, 11, 11, 11, 11], "at_400_°C_where_the_cycles_give_no_growth": {"left_on_each_nm2": {"Si*": 14, "C2*": 6.2, "N*": 3.4}, "most_limiting_step": "The face is still slowly filling with C and N, of which the doses remove less than they bring."}}, "optB88-vdW": {"outcomes": {"50 to 650 °C": "no growth of TiSi2, with solid SiC favoured"}, "°C": [100, 150, 200, 250, 300, 350, 400], "Ti in a cycle": [0, 0, 0, 0.014, 0, 0, 0], "Si in a cycle": [0, 0, 0, 0.028, 0.0071, 0, 0], "Ti from the precursor alone, with no sink for its carbon": [0, 0, 0, 0, 0.027, 0, 0], "Ti from the precursor alone, if its residues can form solids, and its carbon graphite, with no barrier": [0, 0, 0, 0.007, 0.02, 0.0053, 11], "still_changing_in_the_last_cycle": "275 and 525 to 575 °C", "earlier_cycles_that_did_grow_where_the_last_doesn't,_if_ten_or_more": {"300 °C": 10}, "C left in broken ligands by its first dose": [4.3, 11, 11, 11, 11, 11, 14], "at_400_°C_where_the_cycles_give_no_growth": {"left_on_each_nm2": {"Si*": 14, "C2*": 7.1, "N*": 1.1}, "most_limiting_step": "None was found within a few cycles, but making CH3NCH2* → CH3NCH2(g) ten times faster both ways helps later. Over the last 20 of 200 more cycles the mean growth is 0.0021 with that haste, and 0.001 without. No other step was followed so long."}}, "RPBE": {"outcomes": {"50 to 650 °C": "no growth of TiSi2"}, "°C": [100, 150, 200, 250, 300, 350, 400], "Ti in a cycle": [0, 0, 0, 0, 0, 0, 0], "Si in a cycle": [0, 0, 0, 0, 0, 0, 0], "Ti from the precursor alone, with no sink for its carbon": [0, 0, 0, 0, 0, 0, 0], "Ti from the precursor alone, if its residues can form solids, and its carbon graphite, with no barrier": [0, 0, 0, 0, 0, 0, 0], "C left in broken ligands by its first dose": [0, 0, 0, 0, 0, 0, 0], "at_400_°C_where_the_cycles_give_no_growth": {"left_on_each_nm2": {"Si*": 14}}}, "rev-vdW-DF2, if every adsorbate crowds every other": {"50 to 100 °C": "no growth of TiSi2", "125 °C": "no growth of TiSi2, with solid Si3N4 favoured", "150 to 200 °C": "no growth of TiSi2, with solid SiC favoured", "225 to 300 °C": "no growth of TiSi2", "325 to 350 °C": "no growth of TiSi2, with solid Si3N4 favoured", "375 to 650 °C": "no growth of TiSi2"}, "rev-vdW-DF2, if a metal atom can join or leave the film with one halogen, as at a kink": {"50 to 650 °C": "no growth of TiSi2, with solid SiC favoured"}}, "one_simulated_cycle": {"about": "Cycle 100 of rev-vdW-DF2's simulation at 400 °C, on each nm². Only the largest amounts are given.", "doses": [{"dose": "Ti(N(CH3)2)4", "gases_given_off_less_taken_up": {}, "left_after_its_purge": {"Si*": 15, "C2*": 6.7, "N*": 0.93}, "change_in_solids": {}}, {"dose": "SiH2Cl2", "gases_given_off_less_taken_up": {"SiH2Cl2(g)": -0.025, "SiCl2(g)": 0.023, "H2(g)": 0.023, "HCl(g)": 0.0055}, "left_after_its_purge": {"Si*": 15, "C2*": 6.7, "N*": 0.93}, "change_in_solids": {}}]}, "simulated_window_up_to_400_°C": {"rev-vdW-DF2": "none", "r²SCAN+rVV10": "none", "optB88-vdW": "none", "RPBE": "none", "agreement": "No functional has one.", "rev-vdW-DF2, if every adsorbate crowds every other": "none", "rev-vdW-DF2, if the steps whose tops weren't found have no barrier": "none", "rev-vdW-DF2, if a metal atom can join or leave the film with one halogen, as at a kink": "none"}}